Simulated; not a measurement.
{"formula": "FeMoO4", "space_group": "P2_1/c", "property": "band gap", "method": {"name": "HSE06, without phonons or spin–orbit coupling", "program": "dft", "known_error": "In our tests on 44 magnetic insulators of 3d metals, HSE06 missed the measured gap, mostly an edge of absorption, by 0.7 eV on average, and was usually too wide."}, "notes": ["Whether the gap is direct is judged in the zone of the magnetic cell, which is twice as large as the crystal's primitive cell and folds its bands.", "Excitations within a partly filled d shell can absorb light far below this gap.", "The remaining notes are on the crystal's structure and ground state.", "r²SCAN+U can choose the wrong magnetic order, or give one to a crystal that really has none."], "caution": "The crystal's structure or ground state is in some doubt; see the notes after the results.", "values": {"band_gap_eV": 2.68, "gap_type": "indirect", "least_direct_gap_eV": 2.71, "sizes_of_the_largest_moments_within_atomic_spheres_μB": {"Fe": 3.42}}, "structure": {"cell": {"a": 5.48, "b": 8.61, "c": 8.156, "beta": 122.52}, "sites": [["Fe", "4e", 0.1536, 0.0487, 0.3839], ["Mo", "4e", 0.3567, 0.6895, 0.6044], ["O", "4e", 0.1338, 0.6396, 0.0409], ["O", "4e", 0.1945, 0.5638, 0.4049], ["O", "4e", 0.3006, 0.25, 0.8393], ["O", "4e", 0.3991, 0.5938, 0.8129]], "relaxed_in": "r²SCAN+U (U = 2.5 eV on Fe and 2.7 eV on Mo)", "starting_structure": "a calculated one from the Alexandria database"}, "ground_state": {"method": "r²SCAN+U", "program": "dft", "energy_above_hull_meV_per_atom": 34, "band_gap_eV": 2.17, "magnetic_order": "antiferromagnetic"}, "notes_on_the_results": {"notes": ["The remaining notes are on the crystal's structure and ground state.", "Another structure of this formula, one built by analogy with a form of MnMoO₄, in space group P2/c, lies 26 meV per atom below the crystal.", "Another structure of this formula, one from the Materials Project in space group P-1, lies 14 meV per atom below the crystal."]}, "run_times": {"this_property": ["HSE06 single point with band energies (48 atoms, 12 k-points, bands at 6 k-points, spin-polarised): 3.8 min on 32 vCPUs (Intel Xeon)."]}}